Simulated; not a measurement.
{"formula": "Sc2Fe3Al", "space_group": "P6_3/mmc", "property": "magnetocrystalline anisotropy and orbital moments", "method": {"name": "r²SCAN with spin–orbit coupling, in the projected form, by second variation, summed by tetrahedra, without the spins' canting", "program": "dft", "known_error": "On 20 ferromagnetic metals in our tests, given their measured structures and orders, it had the measured easy direction for 16 and the anisotropy constant within a factor of two for 10, but another order can reverse its sign. r²SCAN has no unique form for spins that can tilt. On 60 random magnets with small cells, in the DFT code but with smearing, older PAW data and coarser k-meshes, the spin–orbit part in its multicollinear form, which we trust less, differed from the projected form's by a median of 21%, and had the other sign for 6."}, "notes": ["The anisotropy is for 0 K, and includes the dipolar energy. We haven't tested the orbital moments against measurements.", "The remaining notes are on the crystal's structure and ground state.", "r²SCAN puts the magnetic metals Cr, Fe and Co too low in energy beside many of their compounds, so one that has been made can seem unstable, most of all where that element is among its competing phases.", "r²SCAN can give a metal moments that are too large, or that the real one lacks, and can choose the wrong order."], "values": {"anisotropy_constant_MJ_per_m3": 0.44, "anisotropy_energy_meV_per_magnetic_atom": 0.083, "easy_axis": "c", "direction_is_clear_of_the_k_point_error": true, "orbital_moments_μB": {"spins along c": {"Sc": -0.003, "Fe": 0.05}, "spins along a": {"Sc": -0.003, "Fe": 0.046}}}, "structure": {"cell": {"a": 5.09, "c": 8.172}, "sites": [["Sc", "4f", "1/3", "2/3", 0.0647], ["Fe", "6h", 0.8267, 0.6534, 0.25], ["Al", "2a", 0, 0, 0]], "relaxed_in": "r²SCAN", "starting_structure": "a calculated one from the Alexandria database"}, "ground_state": {"method": "r²SCAN", "program": "dft", "energy_above_hull_meV_per_atom": 10, "magnetic_order": "antiferromagnetic"}, "notes_on_the_results": {"notes": ["In the calculated order, spins are parallel out to 2.65 Å, and opposed in all of the Fe–Fe pairs at 4.36 Å and in none at 4.41 Å. The real crystal's pattern can be another.", "Spin–orbit coupling is added to the collinear state by second variation. In r²SCAN the spin moments within atomic spheres are Sc ±0.23, Fe ±2.43 μB.", "The easy axis is c. Spins at right angles to it, along a, cost 0.083 meV per magnetic atom more, so K = 0.44 MJ/m³, to within about 0.03 from the k-points and how they are summed.", "In meV per magnetic atom, the energy along a less that along c is made of +0.164 from spin–orbit coupling in second variation with smearing, −0.001 from removing the smearing and −0.080 from the dipolar fields between the atoms (without a sample's shape). Half the change in each element's spin–orbit energy is Sc +0.001, Fe +0.159, Al +0.003. That splits what two elements cause together equally between them, and would add up to the first part if second order were exact.", "Orbital moments are means over a site's atoms, projected on orthogonalised (Löwdin) atomic orbitals, in second variation, and positive where parallel to the atom's spin.", "The dipolar part is summed over the spin density of the run without spin–orbit coupling. It leaves out each atom's field on itself, taking an atom to be all the points that lie nearest to it. With touching spheres as the atoms, it would be −0.079 meV per magnetic atom, in place of −0.080.", "In its projected form, r²SCAN sees the spin density only along the direction that is being tested, so a tilt of the spins away from that direction has no exchange field. Symmetry lets the spins cant when they lie along some of these directions. The projected form leaves out the energy of that canting, which can exceed the whole anisotropy, and reverse its sign.", "The finest k-mesh has 2,560 points. The directions' energies are summed on it by tetrahedra, which have no smearing but converge more slowly with the k-mesh. The density, the spin and orbital moments and the elements' shares have a Gaussian smearing of 0.1 eV. The PAW data and the cutoff, of 561 eV, are the defaults of the DFT code."]}, "run_times": {"this_property": ["r²SCAN single point (12 atoms, 320 k-points, spin-polarised): 40 s on 4 vCPUs (Intel Xeon).", "NumPy and SciPy, dipolar sum over the spin density: 9 s on 4 vCPUs (Intel Xeon).", "r²SCAN single point with force-theorem magnetic anisotropy, continued from the converged state (12 atoms, 320 k-points, 2,560-point k-mesh for the non-self-consistent bands, spin-polarised): 6.8 min on 4 vCPUs (Intel Xeon).", "Together these used 30 vCPU-minutes."]}}